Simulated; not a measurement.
{"formula": "Mn2PdAu5", "space_group": "Pbam", "property": "orbital make-up of the electronic states", "method": {"name": "r²SCAN, with Löwdin's projections of the states", "program": "our DFT code", "known_error": "In our tests on 61 crystals, our DFT code and VASP agreed within 0.05 eV on a centre and 1 point on a share nine times in ten, but another choice of orbitals often changes a share by 10 to 60% of itself, and typically moves a centre by 0.1 eV, or by 0.3 for an early metal's d and 0.7 for a metal's p."}, "notes": ["Our DFT code projects the states on free atoms' orbitals, made orthogonal by Löwdin's method, and our own script averages over energy, so counts and shares are approximate.", "A shell's centre is the mean energy of the middle 80% of its filled states, over all its element's atoms, and its marks are the means around their 10% and 90% points. Its count includes its share of the bonds, so a formally empty shell has one too.", "Energies are from the Fermi level, and states are counted down to −12 eV. A shell may have gaps between its marks, so its centre is a mean and needn't be a level. Weight in a distant band can pull a mark far out, and the centre too.", "Densities of states are of both spins, and are converged to about 5%, except beside narrow peaks and in dips. Those at the Fermi level are averaged over about 0.1 eV, so beside a steep edge they take in its tail.", "These states are calculated without spin–orbit coupling, which would split Au 5d.", "The remaining notes are on the crystal's structure and ground state.", "A non-collinear magnetic order, of which none was calculated, may be lower.", "r²SCAN can give a metal moments that are too large, or that the real one lacks, and can choose the wrong order."], "caution": "Some of these results are doubtful; see the notes after them.", "values": {"filled_shells": {"Mn 3d": {"electrons_per_atom": 5.4, "centre_eV": -3.8, "lower_mark_eV": -5.8, "upper_mark_eV": -2.3}, "Pd 4d": {"electrons_per_atom": 9.5, "centre_eV": -2.96, "lower_mark_eV": -5.5, "upper_mark_eV": -1.7}, "Au 5d": {"electrons_per_atom": 9.7, "centre_eV": -4.93, "lower_mark_eV": -6.7, "upper_mark_eV": -2.8}}, "states_at_the_fermi_level_per_eV_per_atom": 0.42, "mean_states_per_eV_per_atom_in_ranges_from_the_fermi_level": {"−1.5 to 0 eV": 0.28, "−0.3 to 0 eV": 0.36, "0 to 0.3 eV": 0.41, "0 to 1.5 eV": 0.56}, "shares_at_the_fermi_level_percent": {"Au 5d": 20, "Mn 3d": 12, "Pd 4d": 10, "the rest": 59}, "states_at_the_fermi_level_per_eV_per_atom_of_its_element": {"Mn 3d": 0.2, "Pd 4d": 0.33, "Au 5d": 0.13}}, "structure": {"cell": {"a": 5.734, "b": 11.406, "c": 4.069}, "sites": [["Mn", "4g", 0.2447, 0.1217, 0], ["Pd", "2b", 0, 0, 0.5], ["Au", "2d", 0, 0.5, 0.5], ["Au", "4g", 0.245, 0.8765, 0], ["Au", "4h", 0.002, 0.2492, 0.5]], "relaxed_in": "r²SCAN", "starting_structure": "a calculated one from the Alexandria database"}, "ground_state": {"method": "r²SCAN", "program": "our DFT code", "energy_above_hull_meV_per_atom": 25, "magnetic_order": "antiferromagnetic"}, "notes_on_the_results": {"notes": ["Within 1.5 eV of the Fermi level the density of states, per eV and atom and averaged over about 0.1 eV, is highest (0.88) at +1.15 eV. Within 1.5 eV of the Fermi level it is lowest (0.16) at −0.65 eV.", "The rest of the states lies in shells that aren't named, such as most elements' outer s, or in no orbital, as between the atoms. At the Fermi level it is so large that the named shells are a poor description. Most metals' empty p shells aren't projected on, so their neighbours' counts and shares take in part of that weight."]}, "run_times": {"this_property": ["Our DFT code, r²SCAN single point with density of states (32 atoms, 108 k-points, 672-point k-mesh for the density of states, spin-polarised): 13 min on 16 vCPUs (Intel Xeon)."]}}